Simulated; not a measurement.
{"series": "H that takes the H off one passivated site (at H112, a dangling bond on Ge, backed by three Si) in a stack of SiO₂ on relaxed Si₀.₇₅Ge₀.₂₅(001), by that H", "what_changes": "that H", "about": "These values are gathered from the members' own records, and the series may have further members that aren't given here. A pair of members is compared in the methods that have both. The methods disagree on it if two put it in opposite orders, each by more than any stated margin, and it's otherwise too close to tell if one is within that margin. Signs are counted likewise. A percentage is null where the mean size is within the margin. Agreement between methods doesn't show that they're right.", "quantities": [{"quantity": "the barrier from the start, in eV", "methods_and_checks": ["Plane-wave PAW DFT, with waves that fade out about a cutoff of 510 eV and end at 561, the one k-point (¼, ¼, ¼) and 0.01 eV of Gaussian smearing. A learned potential proposed each route, and r²SCAN and HSE06 each relaxed its ends and its elastic band, unless a member's note says otherwise. The other hybrids are single points on HSE06's path, and the other functionals on r²SCAN's. Each member has its own lowest route, so the partner atoms can differ, as well as what the series changes. A route has a start and an end. Each is this route's own local minimum, with the reactants or the products side by side, and their lowest form can lie well under it. A site alone was relaxed once from the clean stack's structure, with no search for lower forms. Against 10 measured activation energies of H₂'s reaction with dangling bonds and of the H's loss, with zero-point terms, HSE06 was 0.35 eV off on average (16% of their size). That missed our marks, but beat predicting no change between like cases. The others' mean misses were: HISS 0.36 eV (17%), r²SCAN 0.39 eV (18%). At the Si and Ge of a channel, its barriers counted from H₂ in the gas were on average 0.33 eV too low (21%), and its energies to free an H atom 0.48 eV too high (18%). Some of the measured barriers count from H₂ dissolved in the oxide, which could move that first error by 0.1 eV (6%) either way. Those are all in Si, SiGe, SiC or SiO₂, and no other material's, passivant's or step's energy was checked. On SiO₂ on relaxed Si₀.₇₅Ge₀.₂₅(001): The alloy's order has two planes of pure Si and two of half Ge in turn, which a trend with depth will follow."], "members": [{"member": "H in a bond of the channel, with the charge +1", "note": "The step is Ge–H + H in a bond of the channel → bare Ge + H₂, in a cell of charge +1. In r²SCAN another route's start, with the reactants placed otherwise, lies 0.13 eV under this one's, so the barrier from there is that much higher.", "HSE06": 0.89, "HISS": 1.03, "r²SCAN": 0.88}, {"member": "a proton on an anion", "note": "The step is Ge–H + H on an anion → bare Ge + H₂, in a cell of charge +1.", "HSE06": 0.41, "HISS": 0.49, "r²SCAN": 0.33}], "agreement": {"margin": 0.05, "all methods": {"on_each_member's_sign": {"agree": 2, "disagree": 0}, "on_each_pair's_order": {"agree": 1, "disagree": 0}}, "HISS against HSE06": {"on_each_member's_sign": {"agree": 2, "disagree": 0}, "on_each_pair's_order": {"agree": 1, "disagree": 0}, "mean_difference": 0.11, "mean_absolute_difference_as_percent_of_the_mean_size": 16.9, "mean_absolute_difference_in_changes_between_members_as_percent_of_their_mean_size": 12.5}, "r²SCAN against HSE06": {"on_each_member's_sign": {"agree": 2, "disagree": 0}, "on_each_pair's_order": {"agree": 1, "disagree": 0}, "mean_difference": -0.045, "mean_absolute_difference_as_percent_of_the_mean_size": 6.9, "mean_absolute_difference_in_changes_between_members_as_percent_of_their_mean_size": 14.6}}}, {"quantity": "the reverse barrier, in eV", "methods_and_checks": ["Plane-wave PAW DFT, with waves that fade out about a cutoff of 510 eV and end at 561, the one k-point (¼, ¼, ¼) and 0.01 eV of Gaussian smearing. A learned potential proposed each route, and r²SCAN and HSE06 each relaxed its ends and its elastic band, unless a member's note says otherwise. The other hybrids are single points on HSE06's path, and the other functionals on r²SCAN's. Each member has its own lowest route, so the partner atoms can differ, as well as what the series changes. A route has a start and an end. Each is this route's own local minimum, with the reactants or the products side by side, and their lowest form can lie well under it. A site alone was relaxed once from the clean stack's structure, with no search for lower forms. Against 10 measured activation energies of H₂'s reaction with dangling bonds and of the H's loss, with zero-point terms, HSE06 was 0.35 eV off on average (16% of their size). That missed our marks, but beat predicting no change between like cases. The others' mean misses were: HISS 0.36 eV (17%), r²SCAN 0.39 eV (18%). At the Si and Ge of a channel, its barriers counted from H₂ in the gas were on average 0.33 eV too low (21%), and its energies to free an H atom 0.48 eV too high (18%). Some of the measured barriers count from H₂ dissolved in the oxide, which could move that first error by 0.1 eV (6%) either way. Those are all in Si, SiGe, SiC or SiO₂, and no other material's, passivant's or step's energy was checked. On SiO₂ on relaxed Si₀.₇₅Ge₀.₂₅(001): The alloy's order has two planes of pure Si and two of half Ge in turn, which a trend with depth will follow."], "members": [{"member": "H in a bond of the channel, with the charge +1", "note": "The step is Ge–H + H in a bond of the channel → bare Ge + H₂, in a cell of charge +1. In r²SCAN another route's start, with the reactants placed otherwise, lies 0.13 eV under this one's, so the barrier from there is that much higher.", "HSE06": 0.78, "HISS": 0.84, "r²SCAN": 0.83}, {"member": "a proton on an anion", "note": "The step is Ge–H + H on an anion → bare Ge + H₂, in a cell of charge +1.", "HSE06": 0.13, "HISS": 0.14, "r²SCAN": 0.24}], "agreement": {"margin": 0.05, "all methods": {"on_each_member's_sign": {"agree": 2, "disagree": 0}, "on_each_pair's_order": {"agree": 1, "disagree": 0}}, "HISS against HSE06": {"on_each_member's_sign": {"agree": 2, "disagree": 0}, "on_each_pair's_order": {"agree": 1, "disagree": 0}, "mean_difference": 0.035, "mean_absolute_difference_as_percent_of_the_mean_size": 7.7, "mean_absolute_difference_in_changes_between_members_as_percent_of_their_mean_size": 7.7}, "r²SCAN against HSE06": {"on_each_member's_sign": {"agree": 2, "disagree": 0}, "on_each_pair's_order": {"agree": 1, "disagree": 0}, "mean_difference": 0.08, "mean_absolute_difference_as_percent_of_the_mean_size": 17.6, "mean_absolute_difference_in_changes_between_members_as_percent_of_their_mean_size": 9.2}}}, {"quantity": "the reaction energy, in eV", "methods_and_checks": ["Plane-wave PAW DFT, with waves that fade out about a cutoff of 510 eV and end at 561, the one k-point (¼, ¼, ¼) and 0.01 eV of Gaussian smearing. A learned potential proposed each route, and r²SCAN and HSE06 each relaxed its ends and its elastic band, unless a member's note says otherwise. The other hybrids are single points on HSE06's path, and the other functionals on r²SCAN's. Each member has its own lowest route, so the partner atoms can differ, as well as what the series changes. A route has a start and an end. Each is this route's own local minimum, with the reactants or the products side by side, and their lowest form can lie well under it. A site alone was relaxed once from the clean stack's structure, with no search for lower forms. Against 10 measured activation energies of H₂'s reaction with dangling bonds and of the H's loss, with zero-point terms, HSE06 was 0.35 eV off on average (16% of their size). That missed our marks, but beat predicting no change between like cases. The others' mean misses were: HISS 0.36 eV (17%), r²SCAN 0.39 eV (18%). At the Si and Ge of a channel, its barriers counted from H₂ in the gas were on average 0.33 eV too low (21%), and its energies to free an H atom 0.48 eV too high (18%). Some of the measured barriers count from H₂ dissolved in the oxide, which could move that first error by 0.1 eV (6%) either way. Those are all in Si, SiGe, SiC or SiO₂, and no other material's, passivant's or step's energy was checked. On SiO₂ on relaxed Si₀.₇₅Ge₀.₂₅(001): The alloy's order has two planes of pure Si and two of half Ge in turn, which a trend with depth will follow."], "members": [{"member": "H in a bond of the channel, with the charge +1", "note": "The step is Ge–H + H in a bond of the channel → bare Ge + H₂, in a cell of charge +1. In r²SCAN another route's start, with the reactants placed otherwise, lies 0.13 eV under this one's, so the barrier from there is that much higher.", "HSE06": 0.11, "HISS": 0.19, "r²SCAN": 0.05}, {"member": "a proton on an anion", "note": "The step is Ge–H + H on an anion → bare Ge + H₂, in a cell of charge +1.", "HSE06": 0.27, "HISS": 0.35, "r²SCAN": 0.09}], "agreement": {"margin": 0.05, "all methods": {"on_each_member's_sign": {"agree": 1, "disagree": 0, "too_close_to_tell": 1}, "on_each_pair's_order": {"agree": 0, "disagree": 0, "too_close_to_tell": 1}}, "HISS against HSE06": {"on_each_member's_sign": {"agree": 2, "disagree": 0}, "on_each_pair's_order": {"agree": 1, "disagree": 0}, "mean_difference": 0.08, "mean_absolute_difference_as_percent_of_the_mean_size": 42.1, "mean_absolute_difference_in_changes_between_members_as_percent_of_their_mean_size": 0.0}, "r²SCAN against HSE06": {"on_each_member's_sign": {"agree": 1, "disagree": 0, "too_close_to_tell": 1}, "on_each_pair's_order": {"agree": 0, "disagree": 0, "too_close_to_tell": 1}, "mean_difference": -0.12, "mean_absolute_difference_as_percent_of_the_mean_size": 63.2, "mean_absolute_difference_in_changes_between_members_as_percent_of_their_mean_size": 75.0}}}]}